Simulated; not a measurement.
{"formula": "Cu3NbTe2S2", "space_group": "Cmm2", "property": "relaxed structure and formation energy", "method": {"name": "r²SCAN", "program": "dft", "known_error": "On compounds other than oxides and halides in our tests, it missed measured formation enthalpies by 0.06 eV per atom and volumes by 1.6% on average. Its competing phases and elements may have used any of our builds. Put on one zero, their energies agreed within 0.13 meV per atom in nine of ten, but about one magnetic run in fifty ended in another state."}, "notes": ["A learned potential took the relaxation's first steps, and DFT finished it. No distortion of lower symmetry was looked for, except any that an order of spins or orbitals brings, so the crystal may be unstable against one.", "The values with spin–orbit coupling rest on a further run, with no atom moved. All the others leave it out.", "The hull is built from a list of measured and predicted phases of these elements, in the same method. Most of those were relaxed by a learned potential and then loosely by DFT, which in a few left the potential's cell as it was.", "In our tests the cohesive energies of 22 transition metals missed by 0.4 eV per atom on average, and a compound carries its elements' errors in proportion.", "A label such as Cu1 counts that element's sites, in the structure's order.", "The formation energy is relative to fcc Cu, bcc Nb, trigonal Te and orthorhombic S₈.", "Our list of phases has no other structure of this formula, so none was compared.", "r²SCAN puts Cu's and Ag's filled d levels too high, so such a compound's gap is typically 0.6 to 1.1 eV too narrow, and can close."], "structure": {"cell": {"a": 7.96, "b": 8.292, "c": 5.693}, "sites": [["Cu", "2a", 0, 0, 0], ["Cu", "4c", 0.25, 0.25, 0.467], ["Nb", "2a", 0, 0, 0.4872], ["Te", "4d", 0.2726, 0, 0.7507], ["S", "4e", 0, 0.2266, 0.2506]], "relaxed_in": "r²SCAN", "before_relaxation": {"source": "a calculated one, made by putting other elements into a structure from the Materials Project or the Crystallography Open Database and relaxing it with the learned potential PET-OMat", "space_group": "Cmm2", "cell": {"a": 7.945, "b": 8.303, "c": 5.725}, "sites": [["Cu", "2a", 0, 0, 0], ["Cu", "4c", 0.25, 0.25, 0.4643], ["Nb", "2a", 0, 0, 0.4874], ["Te", "4d", 0.2753, 0, 0.7489], ["S", "4e", 0, 0.2274, 0.2466]]}}, "values": {"formation_energy_eV_per_atom": -0.535, "energy_above_hull_meV_per_atom": 15, "cohesive_energy_eV_per_atom": 4.11, "band_gap_eV": 1.19, "gap_is_direct": false, "least_direct_gap_eV": 1.62, "density_g_per_cm3": 5.33, "volume_Å3_per_atom": 23.49, "magnetic_order": "none", "formation_energy_with_spin_orbit_eV_per_atom": -0.531, "band_gap_with_spin_orbit_eV": 1.13, "least_direct_gap_with_spin_orbit_eV": 1.62, "dimensions_of_bonding": 3, "is_polar": true, "nearest_neighbours_Å": {"Nb–S": 2.31, "Cu–S": 2.35, "Cu–Te": 2.59}, "neighbours": {"Cu1": "2 S at 2.36 Å, 2 Te at 2.59 Å and 2 Nb at 2.77 and 2.92 Å [CuS₂Te₂ tetrahedron, angles 106 to 114°]", "Cu2": "2 S at 2.35 Å (117° apart), 2 Te at 2.63 Å and 2 Nb at 2.88 Å [CuS₂Te₂ tetrahedron, angles 104 to 117°]", "Nb": "2 S at 2.31 Å (109° apart), 2 Te at 2.64 Å and 6 Cu (1 at 2.77, 4 at 2.88 and 1 at 2.92 Å) [NbS₂Te₂ tetrahedron]", "Te": "3 Cu (1 at 2.59 and 2 at 2.63 Å) and 1 Nb at 2.64 Å", "S": "1 Nb at 2.31 Å and 3 Cu (2 at 2.35 and 1 at 2.36 Å)"}, "shortest_distances_of_other_pairs_Å": {"Cu–Cu": 3.91}, "lowest_mixture_of_other_formulas": [{"formula": "Cu2Nb3S6", "space_group": "Cmc2_1", "share_of_atoms": 0.458, "formation_energy_eV_per_atom": -1.097, "structure_is_from": "our own calculations"}, {"formula": "CuTe", "space_group": "C2/m", "share_of_atoms": 0.389, "formation_energy_eV_per_atom": -0.091, "structure_is_from": "our own calculations"}, {"formula": "Cu7Te4", "space_group": "P-3m1", "share_of_atoms": 0.153, "formation_energy_eV_per_atom": -0.081, "structure_is_from": "OQMD"}], "energy_above_that_mixture_meV_per_atom": 15}, "notes_on_the_results": {"notes": ["Through its 2 Te and 2 S, each Cu shares edges with 2 Nb, and corners with 8 Cu (Cu–S/Te–Cu 104 to 116°). Through its 2 Te and 2 S, Nb shares edges with 6 Cu.", "The CuTe in the mixture lies 12 meV per atom below a measured form, which is in space group Pmmn (COD 1526237).", "The relaxed crystal is itself among the listed phases, one from OQMD.", "No moments survive from a start with parallel spins.", "The band gap is indirect, from the zone-boundary point k = (0, 1, 0.5) to the zone-boundary point k = (0, 0, 0.5). The least direct gap lies at the zone-boundary point k = (0, 0, 0.5). Here k is in the reciprocal axes of the conventional cell."]}, "run_times": {"relaxation_and_ground_state": ["The learned potential PET-MAD, first guess at the structure, which DFT may not use (8 atoms): 15 s on 4 vCPUs (AMD EPYC).", "r²SCAN single point, 3 runs (8 atoms): from 9 s (32 k-points) to 15 s (200 k-points) on 4 vCPUs (AMD EPYC), summing to 35 s.", "r²SCAN relaxation (8 atoms, 48 k-points, 7 steps): 13 s on 4 vCPUs (AMD EPYC).", "r²SCAN single point with band energies, 2 runs (8 atoms, 48 k-points): 7 s (bands at 8 k-points) and 21 s (bands at 71 k-points) on 4 vCPUs (AMD EPYC).", "r²SCAN+SOC single point with band energies (8 atoms, 32 k-points, bands at 11 k-points): 34 s on 4 vCPUs (AMD EPYC).", "Together these used 8.3 vCPU-minutes."]}}